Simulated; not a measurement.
{"formula": "ZnCo(PO4)(OH)", "space_group": "P-1", "property": "orbital make-up of the electronic states", "method": {"name": "r²SCAN+U (U = 2.3 eV on Co), with Löwdin's projections of the states", "program": "our DFT code", "known_error": "In our tests on eleven compounds of Cr to Ni, VASP's U, which acts on other orbitals than our DFT code's, gave the d states 1 to 9 points more of the valence edge, in one made the lowest empty state another band's, and moved the d states' centre up by up to 0.4 eV and the anion's p down by up to 0.6 in the five where those were compared, while another choice of orbitals often changes a share by 10 to 60% of itself."}, "notes": ["Our DFT code projects the states on free atoms' orbitals, made orthogonal by Löwdin's method, and our own script averages over energy, so counts and shares are approximate.", "A shell's centre is the mean energy of the middle 80% of its filled states, over all its element's atoms, and its marks are the means around their 10% and 90% points. Its count includes its share of the bonds, so a formally empty shell has one too.", "What a shell has below the lowest energy that is counted, as in the 2s bands of N, O and F, is left out, so its count can be short.", "In our tests against measurement (in arXiv:1505.05245 and arXiv:2007.11150), r²SCAN put the d states of Zn and Cd 1.6 to 3.2 eV too high.", "Energies are from the valence-band top, and states are counted down to −12 eV, or −17 for Zn 3d. A shell may have gaps between its marks, so its centre is a mean and needn't be a level. Weight in a distant band can pull a mark far out, and the centre too.", "The U lowers the filled states of the shell that it acts on and raises the empty ones, so these figures depend on its size.", "The shares of the highest filled and the lowest empty state are means over any states that are degenerate with them. Those within 0.3 eV can differ, since a flatter band nearby can outweigh that state.", "The rest of the states lies in shells that aren't named, such as most elements' outer s, or in no orbital, as between the atoms. At the lowest empty state it is so large that the named shells are a poor description. Most metals' empty p shells aren't projected on, so their neighbours' counts and shares take in part of that weight.", "The remaining notes are on the crystal's structure and ground state.", "In our tests on oxides, the gap in r²SCAN with a U missed measured ones by 0.5 eV on average, and was about as often too wide as too narrow.", "r²SCAN+U can choose the wrong magnetic order, or give one to a crystal that really has none."], "caution": "The crystal's structure or ground state is in some doubt; see the notes after the results.", "values": {"filled_shells": {"Zn 3d": {"electrons_per_atom": 9.9, "centre_eV": -4.94, "lower_mark_eV": -6.5, "upper_mark_eV": -2.9}, "Co 3d": {"electrons_per_atom": 7.2, "centre_eV": -2.38, "lower_mark_eV": -5.4, "upper_mark_eV": -0.3}, "H 1s": {"electrons_per_atom": 0.3, "centre_eV": -6.9, "lower_mark_eV": -7.9, "upper_mark_eV": -3.9}, "P 3p": {"electrons_per_atom": 1.0, "centre_eV": -5.98, "lower_mark_eV": -7.5, "upper_mark_eV": -3.1}, "O 2p": {"electrons_per_atom": 5.2, "centre_eV": -3.91, "lower_mark_eV": -7.5, "upper_mark_eV": -1.3}}, "shares_within_0.3_eV_of_the_valence_band_top_percent": {"Co 3d": 81, "O 2p": 17, "the rest": 1}, "shares_within_0.3_eV_of_the_conduction_band_bottom_percent": {"Co 3d": 93, "O 2p": 3, "the rest": 3}, "shares_of_the_highest_filled_state_percent": {"Co 3d": 92, "O 2p": 8}, "shares_of_the_lowest_empty_state_percent": {"Co 3d": 12, "H 1s": 6, "O 2p": 2, "P 3p": 1, "the rest": 79}}, "structure": {"cell": {"a": 5.27, "b": 5.581, "c": 7.371, "alpha": 94.79, "beta": 100.01, "gamma": 92.91}, "sites": [["Zn", "2i", 0.3878, 0.292, 0.3655], ["Co", "1a", 0, 0, 0], ["Co", "1c", 0, 0.5, 0], ["H", "2i", 0.0922, 0.7573, 0.7196], ["P", "2i", 0.4444, 0.2019, 0.7821], ["O", "2i", 0.0523, 0.2742, 0.2179], ["O", "2i", 0.2577, 0.2501, 0.9163], ["O", "2i", 0.2737, 0.774, 0.1168], ["O", "2i", 0.379, 0.9494, 0.6784], ["O", "2i", 0.4122, 0.3902, 0.6356]], "relaxed_in": "r²SCAN+U (U = 2.3 eV on Co)", "starting_structure": "a calculated one from the Materials Project"}, "ground_state": {"method": "r²SCAN+U", "program": "our DFT code", "energy_above_hull_meV_per_atom": 0, "magnetic_order": "antiferromagnetic"}, "notes_on_the_results": {"notes": ["The remaining notes are on the crystal's structure and ground state.", "The electrons with a U may settle in several states, and this is the lowest that a search found in this cell."]}, "run_times": {"this_property": ["Our DFT code, r²SCAN+U single point with density of states (36 atoms, 60 k-points, 480-point k-mesh for the density of states, spin-polarised): 5.2 min on 16 vCPUs (AMD EPYC)."]}}